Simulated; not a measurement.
{"formula": "BaIn2Te4", "space_group": "Cccm", "property": "effective masses", "method": {"name": "r²SCAN+rVV10 without spin–orbit coupling or phonons, as the bare bands' conductivity masses, averaged over each edge's carriers at 300 K", "program": "The DFT code and BoltzTraP2 26.3.1", "known_error": "In our tests against HSE06 with spin–orbit coupling, r²SCAN's mean masses were 8% off for the electrons of 12 semiconductors and 13% off for the holes of nine, which were mostly too light."}, "notes": ["A carrier's mass is the harmonic mean over directions.", "The distance to the next band is the least at one k-point, among the states within 0.1 eV of the edge.", "Spin–orbit coupling on its heavy atoms can change the masses markedly.", "Coordinates of k are in the reciprocal axes of the conventional cell.", "The remaining notes are on the crystal's structure and ground state.", "The gap in r²SCAN+rVV10 is typically 20 to 30% too narrow, by our tests.", "With spin–orbit coupling a gap in r²SCAN+rVV10 is usually too narrow, so it needn't be nearer the real one than the gap without."], "caution": "Some of these results are doubtful; see the notes after them.", "structure": {"cell": {"a": 7.177, "b": 12.089, "c": 12.185}, "sites": [["Ba", "4a", 0, 0, 0.25], ["In", "8l", 0.0017, 0.2611, 0], ["Te", "8k", 0.25, 0.25, 0.1787], ["Te", "8l", 0.2343, 0.9284, 0]], "relaxed_in": "r²SCAN+rVV10", "starting_structure": "a calculated one from the Materials Project"}, "values": {"electron_mass_mₑ": 0.29, "electron_masses_by_direction_mₑ": {"along a": 0.26, "along c": 0.29, "along b": 0.32}, "electron_density_of_states_mass_mₑ": 0.28, "effective_density_of_conduction_states_at_300_K_per_cm3": 3.7e+18, "conduction_bottom_at": "zone-boundary point k = (0, 1, 0)", "distance_to_the_next_conduction_band_eV": 0.92, "hole_mass_mₑ": 0.84, "hole_masses_by_direction_mₑ": {"along b": 0.65, "along a": 0.87, "along c": 1.1}, "hole_density_of_states_mass_mₑ": 1.7, "effective_density_of_valence_states_at_300_K_per_cm3": 5.4e+19, "valence_top_at": "near k = (0, 0, 0.39)", "distance_to_the_next_valence_band_eV": 0.0}, "ground_state": {"method": "r²SCAN+rVV10", "program": "dft", "energy_above_hull_meV_per_atom": 0, "magnetic_order": "none"}, "notes_on_the_results": {"notes": ["HSE06 puts the valence top at Γ, so the holes' masses may differ from these.", "With spin–orbit coupling the valence top is at Γ, so the holes' masses may differ from these."]}, "run_times": {"this_property": ["r²SCAN+rVV10 single point with band energies, 6 runs (14 atoms, 16 k-points): from 10 s (bands at 26 k-points) to 35 s (bands at 320 k-points) on 16 vCPUs (AMD EPYC), summing to 2.5 min.", "r²SCAN+rVV10 single point with band energies (14 atoms, 16 k-points, bands at 1 k-point): 10 s on 4 vCPUs (AMD EPYC).", "BoltzTraP2, band interpolation and Boltzmann transport (14 atoms, 6 bands, 632 irreducible k-points): 11 s on 4 vCPUs (AMD EPYC).", "Together these used 41 vCPU-minutes."]}}